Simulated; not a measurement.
{"material": "amorphous SiO₂/largely crystalline HfO₂ with an oxide layer of 50% Nb and 50% Zr, at 10.9×10¹⁴ cations/cm²", "family": "thinner and thicker dipole layers between amorphous silica and largely crystalline hafnia", "design": {"dopant": "Zr", "codopant": "Nb", "share": 50, "cations": 12}, "added_cations_1e14_per_cm2": {"Nb": 5.44, "Zr": 5.44}, "method": "Learned potentials made this structure. NEP89 quenched the two films, and PET-MAD relaxed them, and then, with every mass set to 25 u, melted the middle of the stack at 5000 K, held it at 3200 K for 4.5 ps, cooled it to 1400 K in 9 ps and then to 100 K, and relaxed it. r²SCAN at 500 eV (PAW, Γ point, dipole correction) then relaxed it for up to 12 steps, towards 0.12 eV/Å. Atoms tagged 0 stayed where the potentials put them, and those tagged 2 moved as one body. The undoped stacks' and crystalline oxides' values were calculated beforehand in the DFT code, with the same PAW files. A threshold shift is the vacuum step of a blank, which is the same stack with a layer of HfO₂, less this stack's. The blank's layer has as many cations as this one. What HSE06 adds to the blank is taken from a blank with eight. No cell was tested for whether bonds still join the silica to the hafnia.", "check_against_measurements": "At this dose the method failed its check. With La, Al and Y, mean shifts from the blank were 0.37 V off, where predicting no shift gives 0.29, though the three came out in the measured order. From the stack with no layer, which wasn't the check's zero, they were 0.20 V off. The measured values were interpolated or scaled from other doses, and the other elements and quantities are unchecked at this one. No measured shift was compared for Nb. No measured shift was compared for Zr.", "limits": "There is no silicon channel, gate metal or fixed charge, and the layer was put at the interface by hand. The potentials have no explicit long-range electrostatics. PET-MAD's energies favour large dipoles more than r²SCAN's do, so it probably exaggerates differences between layers. The slab's free faces can set its gap. The melt's height is fixed by an assumed volume for each oxide, which the added thickness mostly repeats.", "note": "This is one small glass. Its step scatters from glass to glass by 0.6 to 1.2 V, depending on the layer, so only the mean of many is a prediction. A state's shares are as the DFT code divides it among the atoms, and another division would give other shares.", "zero_of_the_shifts": "The blank only adds HfO₂ to HfO₂, which should shift nothing, yet its vacuum step lies 0.41 ± 0.05 V from that of the stack with no layer, for an unknown cause. So the zero of these shifts is unsure by about that much, and those from the blank were mostly more negative than the measured ones. This layer's mean shift is negative from the blank and positive from the stack with no layer, so the calculation doesn't show which way it moves a threshold.", "threshold_shift_of_all_cells_V": {"mean": -0.252, "standard_error": 0.07, "cells": 127, "mean_from_the_stack_with_no_layer": 0.148}, "r2SCAN": {"vacuum_step_hafnia_less_silica_eV": -1.469, "slab_gap_eV": 3.735, "highest_filled_state_shares": {"Si": 0.0, "O": 0.96, "Hf": 0.02, "Nb": 0.01, "Zr": 0.01}, "lowest_empty_state_shares": {"Si": 0.01, "O": 0.33, "Hf": 0.01, "Nb": 0.63, "Zr": 0.02}, "threshold_shift_V": -0.254, "largest_force_left_eV_per_angstrom": 0.103, "dopants": {"Nb": {"effective_coordination_number": 4.56, "oxygen_bond_angstrom": 1.908, "share_of_its_oxygens_on_Si": 0.32, "share_of_its_oxygens_on_Hf": 0.24}, "Zr": {"effective_coordination_number": 6.08, "oxygen_bond_angstrom": 2.126, "share_of_its_oxygens_on_Si": 0.21, "share_of_its_oxygens_on_Hf": 0.54}}, "Si_O_Si_bridges": 41, "oxygens_on_one_Si": 14, "O_O_bonds": 0}, "structure_from_the_learned_potentials": {"cell_angstrom": [10.5, 10.5, 31.0], "elements": "Si Si O O Si O O Si O Si Si Si O O O O Si Si O O O O Si O O O O O Si O Si O O O O O Si O Si O Si O O O O O O O O O Si O Si Si Si Si O Si O O O O O Si Si O O O O O O Si O O O O O O Hf O O O O O Hf O O Hf O Hf O O Hf O O O Hf Hf O Hf Hf O O Hf O O O O Hf Hf O Hf Hf Hf O O O O Hf O O O O O O O Hf O Hf Hf O O Hf O O O O Hf Hf Hf O Hf O O O O O Nb Zr O O O O O O Nb Nb Nb O O O O Zr O O Zr O Nb O O O O Zr Nb O Zr O O Zr O O O O", "tags": "100111101110010111010010101001011010100111000111111010001110000100111010112212212112222221111121121222211212222121211112221111112122212121211122111111111111111111111111111111111111111", "positions_angstrom": [[6.618, 8.356, 12.496], [10.06, 7.42, 6.354], [2.42, 7.739, 7.493], [3.713, 7.957, 9.739], [6.252, 0.454, 16.787], [0.593, 3.45, 9.462], [6.63, 3.818, 10.607], [6.4, 3.985, 6.901], [3.958, 10.303, 12.836], [1.814, 1.457, 12.15], [5.234, 0.248, 12.013], [7.18, 6.887, 6.048], [9.618, 8.591, 7.406], [2.831, 2.716, 12.318], [2.889, 2.609, 8.417], [0.636, 9.463, 10.039], [0.106, 3.483, 10.993], [7.011, 5.032, 9.568], [6.654, 5.325, 5.958], [8.605, 5.866, 12.869], [2.307, 5.9, 5.697], [6.117, 7.909, 5.317], [4.262, 3.215, 11.707], [0.992, 3.598, 6.891], [4.075, 3.816, 10.177], [8.722, 7.001, 5.488], [7.786, 9.525, 9.264], [6.251, 1.048, 8.464], [8.091, 9.01, 7.771], [6.594, 7.505, 13.87], [3.432, 8.661, 8.343], [9.016, 3.516, 10.984], [10.015, 9.686, 12.579], [0.709, 1.144, 8.338], [7.951, 8.082, 11.648], [4.889, 4.062, 7.47], [8.765, 6.697, 11.492], [2.571, 5.163, 8.171], [4.986, 8.916, 5.942], [2.229, 0.796, 10.692], [1.57, 0.134, 9.35], [5.212, 1.871, 11.796], [0.806, 8.001, 5.45], [0.138, 6.085, 7.115], [6.625, 2.439, 6.32], [7.24, 0.34, 18.1], [5.495, 10.21, 10.493], [3.778, 7.845, 14.079], [0.382, 2.153, 11.868], [5.642, 5.989, 9.613], [4.608, 6.886, 10.555], [2.778, 10.134, 8.336], [7.656, 2.742, 11.265], [1.266, 2.675, 8.226], [3.678, 4.028, 8.537], [6.469, 0.862, 6.84], [0.719, 4.815, 11.624], [0.394, 8.842, 11.543], [7.449, 2.559, 12.87], [7.447, 4.266, 8.1], [7.717, 10.283, 6.784], [4.834, 8.659, 7.549], [3.55, 8.438, 5.256], [6.816, 0.24, 9.724], [1.484, 5.181, 6.945], [7.299, 7.582, 7.534], [1.685, 0.547, 13.472], [7.677, 1.27, 10.616], [6.69, 6.299, 15.888], [5.354, 0.035, 5.915], [4.694, 4.155, 13.034], [2.321, 7.546, 5.878], [4.1, 5.804, 15.904], [7.684, 9.553, 20.199], [3.725, 4.333, 25.693], [6.17, 7.827, 25.741], [2.352, 0.826, 18.367], [6.49, 6.076, 23.929], [7.607, 0.828, 24.209], [2.609, 7.716, 22.012], [3.769, 6.072, 23.733], [5.221, 6.193, 19.689], [7.798, 6.009, 20.201], [9.024, 9.575, 23.732], [7.607, 4.327, 24.215], [8.978, 7.828, 25.69], [3.724, 0.828, 25.684], [2.358, 7.825, 24.21], [6.165, 0.823, 25.734], [1.294, 4.334, 19.769], [4.939, 9.618, 19.705], [2.62, 2.666, 20.028], [9.216, 9.704, 21.617], [2.704, 5.973, 19.986], [8.972, 0.83, 25.685], [2.349, 7.806, 18.33], [1.282, 7.612, 20.167], [10.272, 6.075, 25.318], [10.035, 7.658, 18.962], [2.358, 4.327, 24.215], [5.023, 9.573, 25.312], [6.489, 2.578, 23.926], [1.244, 9.576, 23.931], [6.306, 4.22, 19.572], [7.606, 4.69, 18.084], [6.169, 4.322, 25.744], [2.385, 4.318, 18.026], [9.017, 2.581, 23.732], [5.021, 6.074, 25.32], [2.355, 0.827, 24.213], [3.768, 2.583, 23.734], [9.156, 6.228, 21.694], [7.61, 7.825, 24.214], [3.977, 2.614, 21.584], [1.239, 6.075, 23.924], [0.43, 5.755, 20.96], [10.371, 8.097, 21.624], [2.284, 9.523, 20.22], [9.029, 2.491, 21.589], [8.976, 4.333, 25.69], [3.771, 9.573, 23.728], [1.238, 2.576, 23.923], [7.78, 0.841, 22.012], [5.118, 7.83, 21.679], [2.703, 4.309, 22.084], [8.388, 4.338, 22.124], [1.275, 0.945, 20.333], [10.38, 0.825, 21.933], [10.271, 9.575, 25.32], [3.983, 6.008, 21.606], [0.92, 7.823, 25.74], [0.914, 0.827, 25.742], [5.02, 2.576, 25.319], [5.102, 0.77, 21.729], [0.919, 4.323, 25.741], [7.829, 7.834, 22.054], [3.728, 7.826, 25.683], [3.874, 9.525, 21.568], [10.269, 2.576, 25.317], [8.894, 9.364, 18.312], [3.361, 9.672, 15.901], [6.459, 0.803, 20.206], [6.494, 9.574, 23.921], [9.018, 6.078, 23.732], [10.286, 4.982, 18.592], [0.092, 2.758, 20.32], [9.341, 6.309, 16.286], [3.655, 4.452, 14.686], [5.255, 7.829, 15.546], [9.351, 1.168, 14.585], [10.13, 10.289, 19.667], [5.418, 7.73, 11.635], [5.228, 4.291, 21.458], [8.919, 8.097, 14.506], [9.525, 9.808, 16.509], [8.141, 6.269, 14.787], [9.886, 9.644, 14.612], [8.028, 2.425, 14.623], [3.452, 6.055, 11.342], [6.472, 9.965, 12.793], [3.481, 3.039, 15.818], [4.701, 7.826, 17.499], [3.788, 6.05, 18.088], [2.585, 0.883, 21.993], [1.031, 8.87, 14.848], [6.603, 7.731, 20.221], [2.099, 5.218, 14.037], [8.862, 6.052, 18.096], [10.324, 7.269, 11.329], [7.606, 7.76, 18.284], [1.781, 8.368, 12.303], [4.791, 0.855, 17.393], [3.614, 2.558, 18.006], [2.775, 9.447, 14.154], [5.095, 2.324, 19.673], [3.429, 9.544, 18.108], [6.201, 9.587, 15.934], [6.754, 1.704, 15.811], [1.805, 6.265, 12.33], [8.387, 4.189, 14.968], [7.562, 2.577, 20.152], [8.238, 5.937, 10.145], [4.915, 4.235, 18.107]]}, "structure_after_r2SCAN": {"cell_angstrom": [10.5, 10.5, 31.0], "elements": "Si Si O O Si O O Si O Si Si Si O O O O Si Si O O O O Si O O O O O Si O Si O O O O O Si O Si O Si O O O O O O O O O Si O Si Si Si Si O Si O O O O O Si Si O O O O O O Si O O O O O O Hf O O O O O Hf O O Hf O Hf O O Hf O O O Hf Hf O Hf Hf O O Hf O O O O Hf Hf O Hf Hf Hf O O O O Hf O O O O O O O Hf O Hf Hf O O Hf O O O O Hf Hf Hf O Hf O O O O O Nb Zr O O O O O O Nb Nb Nb O O O O Zr O O Zr O Nb O O O O Zr Nb O Zr O O Zr O O O O", "tags": "100111101110010111010010101001011010100111000111111010001110000100111010112212212112222221111121121222211212222121211112221111112122212121211122111111111111111111111111111111111111111", "positions_angstrom": [[6.736, 8.417, 12.357], [10.06, 7.42, 6.354], [2.42, 7.739, 7.493], [3.72, 7.961, 9.733], [6.489, 0.47, 16.555], [0.633, 3.458, 9.466], [6.685, 3.882, 10.598], [6.4, 3.985, 6.901], [4.0, 10.379, 12.727], [1.85, 1.479, 12.154], [5.312, 0.291, 11.947], [7.18, 6.887, 6.048], [9.618, 8.591, 7.406], [2.942, 2.686, 12.307], [2.889, 2.609, 8.417], [0.666, 9.419, 9.884], [0.168, 3.548, 10.996], [7.047, 5.07, 9.53], [6.654, 5.325, 5.958], [8.692, 5.92, 12.72], [2.307, 5.9, 5.697], [6.117, 7.909, 5.317], [4.339, 3.222, 11.646], [0.992, 3.598, 6.891], [4.116, 3.835, 10.141], [8.722, 7.001, 5.488], [7.843, 9.558, 9.254], [6.251, 1.048, 8.464], [8.091, 9.01, 7.771], [6.734, 7.538, 13.705], [3.432, 8.661, 8.343], [9.08, 3.584, 10.959], [10.123, 9.772, 12.383], [0.709, 1.144, 8.338], [8.067, 8.161, 11.507], [4.889, 4.062, 7.47], [8.847, 6.756, 11.356], [2.571, 5.163, 8.171], [4.986, 8.916, 5.942], [2.174, 0.796, 10.69], [1.576, 0.145, 9.318], [5.314, 1.906, 11.717], [0.806, 8.001, 5.45], [0.138, 6.085, 7.115], [6.625, 2.439, 6.32], [7.492, 0.348, 17.852], [5.554, 10.231, 10.444], [3.896, 7.816, 13.856], [0.457, 2.265, 11.929], [5.678, 6.012, 9.547], [4.674, 6.913, 10.506], [2.778, 10.134, 8.336], [7.723, 2.799, 11.224], [1.266, 2.675, 8.226], [3.678, 4.028, 8.537], [6.469, 0.862, 6.84], [0.816, 4.885, 11.568], [0.472, 8.855, 11.398], [7.522, 2.608, 12.822], [7.447, 4.266, 8.1], [7.717, 10.283, 6.784], [4.834, 8.659, 7.549], [3.55, 8.438, 5.256], [6.883, 0.277, 9.704], [1.484, 5.181, 6.945], [7.299, 7.582, 7.534], [1.705, 0.536, 13.461], [7.756, 1.332, 10.553], [6.892, 6.388, 15.756], [5.354, 0.035, 5.915], [4.814, 4.203, 12.906], [2.321, 7.546, 5.878], [4.318, 5.835, 15.68], [7.994, 9.576, 19.927], [4.084, 4.358, 25.377], [6.529, 7.852, 25.425], [2.607, 0.85, 18.09], [6.849, 6.1, 23.613], [7.966, 0.852, 23.892], [2.935, 7.734, 21.701], [4.128, 6.097, 23.416], [5.538, 6.193, 19.423], [8.113, 6.026, 19.893], [9.383, 9.6, 23.416], [7.967, 4.352, 23.899], [9.337, 7.853, 25.373], [4.083, 0.853, 25.368], [2.718, 7.85, 23.894], [6.524, 0.848, 25.418], [1.586, 4.355, 19.453], [5.255, 9.628, 19.438], [2.93, 2.701, 19.729], [9.553, 9.727, 21.315], [3.014, 5.982, 19.701], [9.331, 0.854, 25.369], [2.601, 7.817, 18.055], [1.596, 7.625, 19.891], [10.631, 6.1, 25.002], [10.29, 7.668, 18.731], [2.718, 4.352, 23.899], [5.382, 9.598, 24.996], [6.848, 2.602, 23.61], [1.603, 9.601, 23.614], [6.615, 4.225, 19.27], [7.897, 4.693, 17.785], [6.528, 4.347, 25.428], [2.665, 4.348, 17.732], [9.376, 2.606, 23.416], [5.38, 6.099, 25.004], [2.714, 0.852, 23.897], [4.127, 2.608, 23.418], [9.476, 6.259, 21.38], [7.969, 7.85, 23.898], [4.303, 2.632, 21.275], [1.599, 6.1, 23.607], [0.746, 5.772, 20.655], [10.7, 8.118, 21.352], [2.608, 9.547, 19.927], [9.354, 2.52, 21.272], [9.335, 4.358, 25.374], [4.131, 9.598, 23.412], [1.598, 2.601, 23.607], [8.119, 0.872, 21.706], [5.439, 7.85, 21.396], [3.038, 4.33, 21.781], [8.717, 4.363, 21.804], [1.588, 0.974, 20.036], [10.711, 0.856, 21.637], [10.63, 9.6, 25.003], [4.313, 6.019, 21.301], [1.279, 7.848, 25.424], [1.274, 0.852, 25.426], [5.38, 2.601, 25.003], [5.433, 0.791, 21.448], [1.278, 4.348, 25.424], [8.156, 7.852, 21.742], [4.087, 7.851, 25.367], [4.205, 9.546, 21.271], [10.629, 2.601, 25.001], [9.17, 9.377, 18.065], [3.593, 9.596, 15.71], [6.783, 0.828, 19.925], [6.854, 9.599, 23.605], [9.377, 6.102, 23.416], [10.58, 5.012, 18.279], [0.398, 2.77, 19.987], [9.602, 6.447, 16.047], [3.791, 4.468, 14.53], [5.418, 7.882, 15.335], [9.561, 1.28, 14.434], [10.451, 10.293, 19.384], [5.534, 7.782, 11.513], [5.556, 4.302, 21.165], [9.057, 8.235, 14.307], [9.778, 9.913, 16.294], [8.316, 6.375, 14.625], [10.095, 9.748, 14.407], [8.247, 2.535, 14.521], [3.562, 6.064, 11.327], [6.548, 10.007, 12.71], [3.706, 3.006, 15.609], [4.98, 7.843, 17.308], [4.079, 6.062, 17.838], [2.916, 0.912, 21.68], [1.17, 8.797, 14.676], [6.905, 7.753, 19.924], [2.207, 5.22, 13.946], [9.139, 6.074, 17.839], [10.413, 7.288, 11.217], [7.874, 7.795, 18.014], [1.881, 8.42, 12.138], [5.019, 0.828, 17.159], [3.892, 2.571, 17.732], [2.888, 9.398, 14.0], [5.413, 2.335, 19.386], [3.69, 9.562, 17.891], [6.437, 9.618, 15.687], [6.957, 1.785, 15.67], [1.908, 6.32, 12.281], [8.63, 4.302, 14.821], [7.887, 2.594, 19.844], [8.296, 5.987, 10.031], [5.194, 4.248, 17.83]]}, "run_times": ["melt and quench of 2 cells with the learned potential PET-MAD, 64 runs (183 atoms): 2,606 to 5,944 s each on 4 vCPUs (AMD EPYC, Intel Xeon).", "r²SCAN relaxation, 127 runs (183 atoms): 111 to 763 s each on 16 vCPUs (AMD EPYC, Intel Xeon).", "HSE06 single point, 4 runs (183 atoms): 611 to 882 s each on 16 vCPUs (AMD EPYC, Intel Xeon)."]}